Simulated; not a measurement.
{"property": "how strain changes a hop's barrier", "host": "hcp Ti", "formula": "Ti", "defect": "Pt on a site of Ti paired with a vacancy of Ti", "symbol": "Pt_Ti–v_Ti", "method": "Plane-wave PAW DFT, in a supercell of 96 sites with 4×4×3 k-points, Methfessel–Paxton smearing of 0.2 eV and the defect's own symmetry, at 0 K and without vibrations, dispersion or spin–orbit coupling. The starts are the lowest form and the highest saddle of the lowest path for long-range travel that a search with elastic bands had found in r²SCAN, without strain and with an older build. That path keeps the vacancy within 4.2 Å of the guest. PBEsol relaxed the atoms to 0.005 eV/Å without strain, and to 0.01 at each strain of the series. The saddle, to twice those forces, came from a minimum-mode search on 2×2×2 k-points that tested its curvature and order once but not its ends, and was mostly followed by relaxations across that mode and our own Newton steps along it. r²SCAN and RPBE each moved the atoms again, without strain. Each method has its own lattice and elastic constants, and its cutoff's middle is 390 eV in PBEsol, 570 eV in r²SCAN and 390 eV in RPBE. Each relaxed cell was searched for lower electronic states of that symmetry. A strained one starts from the unstrained structure and magnetic order, so another form may come lower under strain. Dipoles come from the stress less the perfect supercell's, averaged over the defect's own symmetry.", "known_error": "This kind missed its check against measurements. The main methods missed five measured migration volumes, all small and four of them in metals, by 93% of their mean size on average, and one in its sign. PBEsol came within 15% on average of ten activation volumes of diffusion in Cu, Ag, Au and Al, but those are mostly the vacancy's formation. Five interstitials' anisotropies at rest in bcc metals came within 4% on average, though four were measured only as one range. No compound or saddle's anisotropy was checked. The k-mesh suits the barrier and the migration volume, in which its error mostly cancels, but is coarse for each state's own relaxation volume and dipole. ", "definitions": "Strain and stress are positive in tension. The conventional cell's a lies along x and its b in the plane of x and y, and tensors are listed as xx, yy, zz, yz, xz and xy. The elastic dipole is minus the formation energy's slope in the strain, with the atoms' chemical potentials fixed. The relaxation volume is that energy's slope in the pressure, where 1 Å³ is 6.24 meV/GPa. It's the crystal's change of volume at a fixed number of sites. An atom's listed neighbours are only its nearest, and may leave out bonds that are over about a tenth longer. So these volumes and the series leave out the new site that a vacancy's atom may take elsewhere, which its formation volume and enthalpy would include. The barrier is the saddle's energy over the lowest form's, which needn't lie beside it, and leaves out the defect's formation. The migration dipole is the saddle's less the mean over the lowest form's orientations, and a positive migration volume means that pressure raises the barrier. Under biaxial strain the crystal is a film on the named plane with a free face, and under uniaxial stress a bar along the named direction with free sides, both by linear elasticity. Slopes are for the printed orientation under each equivalent plane or direction. The series takes at each sign the one that lowers the energy most, as if the defect could turn, and does so for the form and the saddle separately, so it gives the easiest copy of this hop, which needn't be enough for long-range travel. The barrier's slopes hold only while a strain splits the lowest form's orientations by less than kT.", "notes": ["In this host the slopes under biaxial strain or uniaxial stress may depend on the k-mesh. In three of eight repeats on a finer k-mesh in non-cubic metals, a single defect's slope under biaxial strain or uniaxial stress moved by 12 to 17%, while its volume held.", "Another form lay within 0.15 eV of the lowest, and could fall below it under strain.", "Another path's top lay within 0.15 eV of this saddle, and could come lower under strain.", "Without strain, one such path runs only within one plane, or any equivalent one, and the search found none as low that spreads further."], "host_crystal": {"space_group": "P6_3/mmc", "a_b_c_Å": {"PBEsol": [2.901, 2.901, 4.589], "r²SCAN": [2.936, 2.936, 4.637], "RPBE": [2.967, 2.967, 4.695]}, "volume_per_atom_Å3": {"PBEsol": 16.72, "r²SCAN": 17.3, "RPBE": 17.89}, "bulk_modulus_GPa": {"PBEsol": 120, "r²SCAN": 118, "RPBE": 106}, "elastic_constants_in_PBEsol_GPa": {"C11": 178, "C12": 95, "C13": 82, "C33": 201, "C44": 41, "C66": 41}}, "lowest_form": {"structure_in_PBEsol": {"point_group_within_0.04_Å": "m", "in_words": "One Pt has 11 Ti at 2.70 to 2.95 Å, and lies on a site of Ti, which in the perfect crystal has 12 neighbours at a mean 2.87 Å. A site of Ti, which in the perfect crystal has 12 neighbours at a mean 2.87 Å, is empty, with 11 Ti at 2.70 to 3.00 Å and 1 Pt at 2.84 Å from its middle.", "nearest_atoms_Å": ["Pt -0.75 0.43 -1.13", "Ti -0.55 1.99 1.06", "Ti 0.61 -2.03 -1.05", "Ti 2.06 0.48 -1.05", "Ti -2.00 -0.52 1.06", "Ti 0.75 -2.09 3.36", "Ti 2.19 0.40 3.36", "Ti -0.72 2.06 -3.42", "Ti -2.14 -0.41 -3.42", "Ti -0.71 0.41 3.40", "Ti 0.74 -0.43 -3.42", "Ti -2.20 2.90 -1.15", "Ti -3.61 0.46 -1.15", "Ti 2.24 -2.92 1.12", "Ti 3.64 -0.48 1.12", "Ti 0.80 2.94 -1.19", "Ti -2.15 -2.17 -1.19", "Ti 2.24 2.17 1.16", "Ti -0.76 -3.02 1.16"]}, "change_in_the_cell's_moment_μB": {"PBEsol": 0.0, "r²SCAN": 0.2, "RPBE": 0.0}, "guest's_moment_μB": {"PBEsol": 0.0, "r²SCAN": 0.0, "RPBE": 0.0}, "elastic_dipole_eV": {"PBEsol": [-9.3, -6.2, -10.0, -0.6, 1.1, 2.7], "r²SCAN": [-8.4, -6.2, -8.8, -0.6, 1.0, 2.0], "RPBE": [-8.3, -5.6, -9.3, -0.7, 1.2, 2.3]}, "relaxation_volume_Å3": {"PBEsol": -11.4, "r²SCAN": -10.6, "RPBE": -11.7}}, "saddle": {"structure_in_PBEsol": {"point_group_within_0.04_Å": "mm2", "in_words": "One Pt lies between the sites, with 1 Ti at 2.44 Å and 3 Ti at 2.70 to 2.76 Å. A site of Ti, which in the perfect crystal has 12 neighbours at a mean 2.87 Å, is empty, with 10 Ti at 2.70 to 2.93 Å and 1 Ti at 3.16 Å from its middle. A second has the same distances. The host's other largest moves are Ti by 0.30 Å.", "nearest_atoms_Å": ["Pt -0.22 -0.12 0.00", "Ti -2.33 -1.34 0.00", "Ti 2.21 -1.98 2.18", "Ti 2.21 -1.98 -2.18", "Ti 0.92 0.53 2.37", "Ti 0.92 0.53 -2.37", "Ti -0.61 2.90 2.18", "Ti -0.61 2.90 -2.18", "Ti 2.17 1.26 0.00", "Ti -3.43 1.36 0.00", "Ti -0.54 -3.65 0.00", "Ti -0.62 -2.02 2.28", "Ti -0.62 -2.02 -2.28", "Ti -2.06 0.47 2.28", "Ti -2.06 0.47 -2.28", "Ti 3.71 -1.14 0.00", "Ti 0.87 3.78 0.00", "Ti -2.12 3.83 0.00", "Ti 2.26 -3.75 0.00"]}, "elastic_dipole_eV": {"PBEsol": [-4.6, -9.0, -10.4, 0.0, 0.0, 3.8], "r²SCAN": [-4.4, -8.2, -10.9, 0.0, 0.0, 3.3], "RPBE": [-3.4, -7.1, -8.7, 0.0, 0.0, 3.2]}, "relaxation_volume_Å3": {"PBEsol": -10.7, "r²SCAN": -10.7, "RPBE": -9.7}}, "hop": {"largest_moves_between_its_ends": "Pt by (-1.5, 2.6, 0.0) Å", "barrier_eV": {"PBEsol": 0.92, "r²SCAN": 1.02, "RPBE": 0.84}, "migration_dipole_eV": {"PBEsol": [3.2, -1.2, -0.4, 0.0, 0.0, 3.8], "r²SCAN": [2.9, -0.9, -2.1, 0.0, 0.0, 3.3], "RPBE": [3.5, -0.2, 0.6, 0.0, 0.0, 3.2]}, "migration_volume_Å3": {"PBEsol": 0.7, "r²SCAN": -0.1, "RPBE": 2.0}, "slopes_of_the_barrier": {"meV_per_%_of_biaxial_strain": {"(0 0 1)": {"PBEsol": -23, "r²SCAN": -37, "RPBE": -28}}, "meV_per_%_of_strain_under_uniaxial_stress": {"[1 0 0], [1 1 0]": {"PBEsol": -38, "r²SCAN": -38, "RPBE": -34}, "[0 1 0]": {"PBEsol": 56, "r²SCAN": 41, "RPBE": 43}}}, "classical_rates_with_an_assumed_prefactor_of_1e13_per_s": {"at_400_°C": {"log10_of_hops_per_s": {"PBEsol": 6.1, "r²SCAN": 5.3, "RPBE": 6.7}, "factor_at_1_GPa_of_pressure": {"PBEsol": 0.93, "r²SCAN": 1.0, "RPBE": 0.81}, "range_of_the_methods_in_decades": 1.4}}}, "agreement_of_the_methods": "Each of the defect's volumes and slopes has 3 methods. Of the 6 that aren't close to zero, they differ on the sign of 1 (the migration volume), and their range is a median 18% of the largest size.", "series_in_PBEsol": {"hydrostatic_pressure": {"volume_change_%": [-1.5, 0.0, 1.5], "pressure_GPa": [1.85, 0.0, -1.74], "lowest_form": {"mean_distance_from_Pt_to_its_11_nearest_Ti_Å": [2.817, 2.831, 2.844], "mean_distance_from_an_empty_site_of_Ti_to_its_neighbours_Å": [2.808, 2.827, 2.846]}, "saddle": {"mean_distance_from_Pt_to_its_3_nearest_Ti_Å": [2.609, 2.614, 2.62], "mean_distance_from_an_empty_site_of_Ti_to_its_neighbours_less_any_that_has_left_its_site_Å": [2.843, 2.861, 2.879]}, "barrier_eV": [0.924, 0.918, 0.908]}, "biaxial_strain_on_(0 0 1)": {"strain_%": [-2.0, -1.0, 0.0, 1.0, 2.0], "stress_GPa": [-4.26, -2.1, 0.0, 2.02, 3.93], "volume_change_per_unit_strain": 1.18, "lowest_form": {"mean_distance_from_Pt_to_its_11_nearest_Ti_Å": [2.81, 2.821, 2.831, 2.841, 2.85], "mean_distance_from_an_empty_site_of_Ti_to_its_neighbours_Å": [2.804, 2.816, 2.827, 2.837, 2.847]}, "saddle": {"mean_distance_from_Pt_to_its_3_nearest_Ti_Å": [2.622, 2.617, 2.614, 2.615, 2.619], "mean_distance_from_an_empty_site_of_Ti_to_its_neighbours_less_any_that_has_left_its_site_Å": [2.843, 2.852, 2.861, 2.869, 2.876]}, "barrier_eV": [0.944, 0.936, 0.918, 0.89, 0.848]}, "uniaxial_stress_along_[1 0 0]_unless_another_is_named": {"strain_%": [-1.0, 0.0, 1.0], "stress_GPa": [-1.24, 0.0, 1.11], "volume_change_per_unit_strain": 0.34, "lowest_form": {"direction": ["[1 0 0]", null, "[1 1 0]"], "mean_distance_from_Pt_to_its_11_nearest_Ti_Å": [2.827, 2.831, 2.833], "mean_distance_from_an_empty_site_of_Ti_to_its_neighbours_Å": [2.822, 2.827, 2.828]}, "saddle": {"direction": ["[0 1 0]", null, "[1 0 0]"], "mean_distance_from_Pt_to_its_3_nearest_Ti_Å": [2.632, 2.614, 2.623], "mean_distance_from_an_empty_site_of_Ti_to_its_neighbours_less_any_that_has_left_its_site_Å": [2.86, 2.861, 2.864]}, "barrier_eV": [0.895, 0.918, 0.93]}}, "run_times": ["PBEsol relaxation and search for lower states of the perfect supercell, in the DFT code (96 atoms): 50 s on 32 vCPUs (AMD EPYC).", "PBEsol relaxation and search for lower states, in the DFT code (95 atoms): 399 s on 32 vCPUs (AMD EPYC).", "PBEsol relaxations and searches for lower states under strain of the perfect supercell, in the DFT code, 5 runs (96 atoms): 106 to 193 s each on 32 vCPUs (AMD EPYC).", "PBEsol relaxations and searches for lower states under strain, in the DFT code, 3 runs (95 atoms): 538 to 3,069 s each on 32 vCPUs (AMD EPYC, Intel Xeon).", "PBEsol saddle search, in the DFT code (95 atoms): 444 s on 32 vCPUs (AMD EPYC).", "PBEsol saddle search and search for lower states, in the DFT code (95 atoms): 210 s on 32 vCPUs (AMD EPYC).", "PBEsol saddle searches and searches for lower states under strain, in the DFT code, 3 runs (95 atoms): 413 to 1,505 s each on 32 vCPUs (AMD EPYC).", "r²SCAN relaxation and search for lower states of the perfect supercell, in the DFT code (96 atoms): 176 s on 32 vCPUs (AMD EPYC).", "r²SCAN relaxation and search for lower states, in the DFT code (95 atoms): 4,318 s on 32 vCPUs (Intel Xeon).", "r²SCAN saddle search and search for lower states, in the DFT code (95 atoms): 1,673 s on 32 vCPUs (AMD EPYC).", "RPBE relaxation and search for lower states of the perfect supercell, in the DFT code (96 atoms): 51 s on 32 vCPUs (AMD EPYC).", "RPBE relaxation and search for lower states, in the DFT code (95 atoms): 549 s on 32 vCPUs (AMD EPYC).", "RPBE saddle search and search for lower states, in the DFT code (95 atoms): 332 s on 32 vCPUs (Intel Xeon)."]}